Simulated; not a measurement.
{"title": "A matched pair for the selective deposition of HfO₂: HfCl₄, with EtI as the inhibitor, on W(110) and on SiO₂", "precursor": "HfCl₄ [hafnium tetrachloride]", "inhibitor": "EtI [iodoethane]", "series": ["Selective deposition: HfCl₄ [hafnium tetrachloride], after each inhibitor, on two surfaces. The first is bare W(110), and the second is amorphous SiO₂ with 4.1 OH per nm²"], "method": "Plane-wave PAW DFT, on periodic slabs. Learned potentials quenched any glass and proposed the poses and paths, and r²SCAN+rVV10 refined the lowest, so it gives the structures, bond lengths and charges. The other functionals' energies are single points on those structures, with hybrids only where the slab has a gap. A lower pose or path may exist, and only a few sorts of first reaction were searched. On a layer those were up to three sorts at what is left of the surface, and one attack on the inhibitor.", "known_errors": "Such calculations failed our test of whether they predict a measured selectivity. A kinetic rule, which we fixed beforehand, turned their energies into a call of growth on one surface, on the other, or with no selectivity. It was right for 22 of 50 published cases (44%), where always saying “no selectivity” is right for 25. Of the 25 selective cases it got 6 and had 3 backwards, and it called 9 of the other 25 selective. Where all the functionals agreed it was right for 19 of 38. On 24 further cases it got 11, as does that same guess. This tests the slabs, the energies and that rule together, and says nothing of any one energy's accuracy. The simpler comparisons of rates that are given here weren't tested themselves, and neither they nor the methods' agreement should be read as a forecast of whether or where a film grows. Each surface is one small, ideal patch, which is taken to stay as it is. A rate is that of the most reactive site that was found, however scarce, so a face with few such sites can seem as reactive as one with many. Steps, grain boundaries, dirt, later reactions, the precursor's decomposition in the gas and the growth of nuclei are left out, so a ratio of first steps' rates isn't a film's selectivity. This method's transition states missed our check against measurements: r²SCAN+rVV10 put 18 of 19, mostly of small molecules on silicon and metals, lower against the gas than experiments do, and was off by 0.38 eV on average (76% of their mean size, or 3.7 decades in a rate at 250 °C), and rev-vdW-DF2 by 0.30 eV (59%). A second check judged r²SCAN+rVV10's mean errors by pass marks that we fixed beforehand. Its measurements are mostly of small molecules, and its desorptions mostly of weakly bound ones, near 200 K. The 55 free-energy barriers to desorption from metals were 22% off, mostly too high, which passes, but is no better than guessing one value for all (rev-vdW-DF2 was 30% off, mostly too low, and misses). Without Au and Ag r²SCAN+rVV10's error is 32%, which would miss. The 31 on bare oxides and graphite were 18% off, which passes (rev-vdW-DF2 was 29% off, and misses). The 20 prefactors of desorption were 1.5 decades off, mostly too high, which only just passes, but is no better than guessing one value for all. The 16 free-energy barriers to a first reaction on metals were 26% off, mostly too low, which misses (rev-vdW-DF2 was 26% off, mostly too low, and misses). The 14 free-energy barriers to a layer's decomposition on metals were 51% off, mostly too high, which misses, and is no better than guessing one value for all (rev-vdW-DF2 was 50% off, and misses). The worst was four times too high, in a perfect layer that left its fragments no free site, and 3 more layers gave no value. The 10 chances that a precursor reacts at a collision were 4.2 decades off, too high in 8, which misses, and is no better than guessing one value for all (rev-vdW-DF2 was 4.0 decades off, too high in 8, and misses). About half of those references are our estimates from the dose that saturates a face, whereas the calculation is for its best site. The 12 chances that H₂ or CH₄ reacts at a collision with a metal were 1.6 decades off, too high in 12, which passes (rev-vdW-DF2 was 1.0 decades off, too high in 10, and passes). The 43 full layers' densities were 27% off, which misses. On metals the outcome was right for 42 of 43 molecules that react on heating, and 18 of 27 that leave whole, which misses. Another 5 of its slowest cases hadn't ended. No rate was checked for a precursor of Mo, Ru or Hf, on a native oxide, or for any precursor on a layer. The SiO₂ slab isn't in its lowest form. The values here count from the slab as it was prepared, unless they say otherwise.", "definitions": "Energies are electronic ones, in eV, with no zero-point term. A binding energy, a top and a reaction energy count from the surface and the molecule apart, and are negative where they lie lower. A reaction's top is its highest saddle, or what stands in for one, and its products may lie higher still. Its barrier is that top above the whole molecule's bound state, as it's given. No barrier was searched between that state and the gas or a path's start, so the desorption barrier is taken as the binding's size. A reaction's values are those of the site where its path was followed, and its product may lie lower at another. A table of the fastest reaction's rates takes each method's own fastest at each temperature. But on a layer each reaction's way in from the gas was followed too, and gives the top where it's the harder step. A star marks what is bound to the surface, and ·H a molecule or ligand that has taken up a hydrogen.", "rates": {"about": "Rates are by transition-state theory, from each named method's energies on r²SCAN+rVV10's structures, with a value for each temperature. The spread is the range of the methods' logarithms. rev-vdW-DF2 and optB88-vdW are close kin, so their agreement shows little. Gases are ideal, with their translation, rigid rotation, symmetry number and spin. Calculated vibrations are r²SCAN+rVV10's harmonic ones, of the whole molecule and of the surface's light atoms that it engages. A small imaginary one counts as real, and any under 50 cm⁻¹ is raised to that. Vibrations from the clean face are r²SCAN+rVV10's harmonic ones for the same sort of state without the inhibitor, so they leave out any entropy that crowding takes. Estimated vibrations come from a rule of ours, which turns a gas's rigid motions into soft vibrations and is fitted to calculated ones, so their prefactors are only typical ones. On 919 calculated states, most of them outside that fit, it misses the free energy's thermal part by 12% on average (about 13-fold in a rate at 280 °C), and by far more with bulky ligands, so it's shifted to match a like calculated state where there is one. Every site is taken to cover 0.2 nm², to match the calculated one, to ignore its neighbours and to trap each molecule that strikes it while it's empty. Desorption follows from that by detailed balance. “At once” marks a constant over kT/h, about 10¹³ s⁻¹, where this theory fails and no spread is given. A reaction's rate is how fast an unreacted site is converted for good, if that were its only reaction. A product can fall back until its by-product leaves, or until a further step uses it up, which is assumed to take a second. Only the time that a site spends unreacted is counted, so a rate can exceed that step's. An H atom that splits off an arriving molecule on a metal is assumed not to return. The rate includes the wait for a molecule, so it can't exceed the collisions, and methods that all reach that limit may still differ on the barrier. Tunnelling, other conformers and a weakly bound molecule's free gliding are left out, so the spread isn't the whole error. These are single steps on an ideal face, and not rates of growth.", "celsius": [150, 250, 350], "pressures_Pa": {"precursor": 10, "inhibitor": 100}}, "surfaces": {"W(110)": {"is": "bare W(110)", "work_function_eV": {"r²SCAN+rVV10": 4.99}}, "SiO₂": {"is": "amorphous SiO₂ with 4.1 OH per nm²", "note": "This is one patch of 1.5 nm² of one glass, whose sites differ from each other and from other patches'. It has strained small rings, and hollows about 5 Å deep.", "slab's_band_edges_from_the_vacuum_eV": {"r²SCAN+rVV10": {"highest_filled": -8.15, "lowest_empty": -1.93}, "HSE06-D3(BJ)": {"highest_filled": -9.09, "lowest_empty": -1.75}}}}, "precursor_on_the_clean_surfaces": {"W(110)": {"whole_molecule": {"held_by": "4 bonds between its Hf and the face's W and 3 bonds between its Cl and the face's W", "shortest_distances_Å": {"its Hf to the face's W": 2.76, "its Cl to the face's W": 2.51}, "its_most_stretched_bond": "Hf–Cl, by 10%", "bader_charge_of_the_bound_molecule_e": -0.65, "binding_energy_eV": {"r²SCAN+rVV10": -3.09, "rev-vdW-DF2": -2.74, "optB88-vdW": -2.7, "spread": "0.39 eV (13%)"}, "vibrations": "calculated", "desorption": {"log10_prefactor_per_second_at_250_C": 17.4, "log10_rate_constant_per_second": {"r²SCAN+rVV10": [-18.1, -11.3, -6.7], "rev-vdW-DF2": [-14.0, -8.0, -3.9], "optB88-vdW": [-13.5, -7.6, -3.6], "spread": [4.6, 3.7, 3.1]}}}, "fastest_reaction_by_r²SCAN+rVV10_at_250_C": {"equation": "HfCl₄ → HfCl₃* + Cl*", "doubts": ["Some of these results are doubtful; see the notes after them."], "sort": "scission of its Hf–Cl bond", "lengths_at_its_top_Å": {"Hf–Cl, parting": 3.27}, "bader_charge_of_the_gas's_atoms_at_its_end_e": -1.16, "reaction_energy_eV": {"rev-vdW-DF2": -2.66, "optB88-vdW": -2.48}, "vibrations": "calculated", "log10_prefactor_per_second_at_250_C": 12.2, "notes_on_the_results": {"doubts": ["By r²SCAN+rVV10 at 250 °C its product mostly falls back, so its rate rests on the assumed further step, and would be higher if that is quicker, as when its parts move apart on the metal or one of them desorbs."]}}}, "SiO₂": {"cell": "1.45 nm², 101 atoms before the gas, 1×1 k-points and 540 eV", "whole_molecule": {"held_by": "2 bonds between its Hf and the face's O and 2 hydrogen bonds between its Cl and the face's H", "shortest_distances_Å": {"its Hf to the face's O": 2.32, "its Cl to the face's H": 2.36}, "its_most_stretched_bond": "Hf–Cl, by 6%", "bader_charge_of_the_bound_molecule_e": -0.04, "binding_energy_eV": {"r²SCAN+rVV10": -1.32, "rev-vdW-DF2": -1.03, "optB88-vdW": -1.28, "HSE06-D3(BJ)": -1.36, "ωB97M-V": -1.44, "spread": "0.41 eV (31%)"}, "vibrations": "calculated", "desorption": {"log10_prefactor_per_second_at_250_C": 17.4, "log10_rate_constant_per_second": {"r²SCAN+rVV10": [3.0, 5.7, 7.6], "rev-vdW-DF2": [6.4, 8.5, 9.9], "optB88-vdW": [3.5, 6.2, 8.0], "HSE06-D3(BJ)": [2.5, 5.4, 7.3], "ωB97M-V": [1.6, 4.6, 6.7], "spread": [4.8, 3.9, 3.2]}}}, "fastest_reaction_by_r²SCAN+rVV10_at_250_C": {"equation": "O–H* + HfCl₄ → O–HfCl₃* + HCl", "sort": "exchange of its Cl with the face's O–H", "lengths_at_its_top_Å": {"O–H, parting": 1.39, "H–Cl, forming": 1.43, "Hf–O, forming": 2.1}, "reaction_energy_with_the_by_product_in_the_gas_eV": {"r²SCAN+rVV10": -0.56, "rev-vdW-DF2": -0.43, "optB88-vdW": -0.59, "HSE06-D3(BJ)": -0.66, "ωB97M-V": -0.67, "spread": "0.24 eV (43%)"}, "desorption_barrier_of_the_by_product_eV": {"r²SCAN+rVV10": 0.5, "rev-vdW-DF2": 0.4, "optB88-vdW": 0.49, "HSE06-D3(BJ)": 0.43, "ωB97M-V": 0.49, "spread": "0.10 eV (20%)"}, "vibrations": "calculated", "log10_prefactor_per_second_at_250_C": 12.5}}}, "inhibitor_on_the_clean_surfaces": {"W(110)": {"whole_molecule": {"held_by": "2 bonds between its I and the face's W", "shortest_distances_Å": {"its I to the face's W": 2.81}, "its_most_stretched_bond": "C–I, by 4%", "bader_charge_of_the_bound_molecule_e": -0.06, "binding_energy_eV": {"r²SCAN+rVV10": -1.55, "rev-vdW-DF2": -1.33, "optB88-vdW": -1.3, "spread": "0.25 eV (16%)"}, "vibrations": "calculated", "desorption": {"log10_prefactor_per_second_at_250_C": 16.3, "log10_rate_constant_per_second": {"r²SCAN+rVV10": [-1.2, 2.2, 4.4], "rev-vdW-DF2": [1.4, 4.3, 6.2], "optB88-vdW": [1.8, 4.6, 6.5], "spread": [3.0, 2.4, 2.1]}}}, "fastest_reaction_by_r²SCAN+rVV10_at_250_C": {"equation": "EtI → C₂H₅* + I*", "sort": "a reaction in which its C–I bond parts", "lengths_at_its_top_Å": {"C–I, parting": 2.63}, "bader_charge_of_the_gas's_atoms_at_its_end_e": -1.0, "reaction_energy_eV": {"r²SCAN+rVV10": -3.79, "rev-vdW-DF2": -3.28, "optB88-vdW": -3.1, "spread": "0.69 eV (18%)"}, "vibrations": "calculated and estimated", "log10_prefactor_per_second_at_250_C": 13.6}, "other_reactions": [{"equation": "EtI → C₂H₄* + I* + H*, in which further bonds part too (one of its paths)", "r²SCAN+rVV10": {"reaction_energy_eV": -4.61}, "notes_on_the_results": {"doubts": ["Bonds other than its own changed too, and the energies include that."]}}, {"equation": "EtI → C₂H₄* + I* + H*, in which further bonds part too (one of its paths)", "r²SCAN+rVV10": {"reaction_energy_eV": -4.61}, "notes_on_the_results": {"doubts": ["Bonds other than its own changed too, and the energies include that."]}}]}, "SiO₂": {"cell": "1.45 nm², 101 atoms before the gas, 1×1 k-points and 540 eV", "whole_molecule": {"held_by": "1 hydrogen bond between its I and the face's H", "shortest_distances_Å": {"its I to the face's H": 2.71}, "bader_charge_of_the_bound_molecule_e": 0.06, "binding_energy_eV": {"r²SCAN+rVV10": -0.75, "rev-vdW-DF2": -0.73, "optB88-vdW": -0.93, "HSE06-D3(BJ)": -0.88, "ωB97M-V": -0.76, "spread": "0.20 eV (27%)"}, "vibrations": "calculated", "desorption": {"log10_prefactor_per_second_at_250_C": 16.2, "log10_rate_constant_per_second": {"r²SCAN+rVV10": [8.6, 10.1, 11.1], "rev-vdW-DF2": [8.9, 10.3, 11.3], "optB88-vdW": [6.5, 8.4, 9.6], "HSE06-D3(BJ)": [7.0, 8.8, 10.0], "ωB97M-V": [8.5, 10.0, 11.0], "spread": [2.4, 1.9, 1.7]}}}, "fastest_reaction_by_r²SCAN+rVV10_at_250_C": {"equation": "O–H* + EtI → O–C₂H₅* + HI", "sort": "exchange of its I with the face's O–H", "lengths_at_its_top_Å": {"O–H, parting": 0.99, "C–I, parting": 3.26, "H–I, forming": 2.37, "C–O, forming": 2.37}, "reaction_energy_with_the_by_product_in_the_gas_eV": {"r²SCAN+rVV10": 0.35, "rev-vdW-DF2": 0.32, "optB88-vdW": 0.27, "HSE06-D3(BJ)": 0.33, "spread": "0.08 eV (23%)"}, "desorption_barrier_of_the_by_product_eV": {"r²SCAN+rVV10": 0.52, "rev-vdW-DF2": 0.5, "optB88-vdW": 0.58, "HSE06-D3(BJ)": 0.61, "spread": "0.11 eV (21%)"}, "vibrations": "calculated", "log10_prefactor_per_second_at_250_C": 12.9}}}, "inhibitor_layers": {"W(110)": {"form": "a layer of C₂H₄ and I from EtI, held by C–W bonds (EtI → C₂H₄* + I* + ½ H₂)", "doubts": ["Some of these results are doubtful; see the notes after them."], "molecules_in_the_cell": 4, "molecules_per_nm2": 2.7, "height_Å": 2.7, "bonds_to_the_face_of_its_largest_fragment": {"C–W": {"for_each_molecule": 4.0, "mean_Å": 2.34}}, "share_of_the_face_hidden_from_above": 0.81, "widest_opening_from_above_Å": 1.7, "widest_opening_with_one_missing_Å": 4.5, "energy_of_adding_the_first_eV": {"r²SCAN+rVV10": -3.46, "optB88-vdW": -2.9}, "notes_on_the_results": {"doubts": ["A lone molecule's first product reacted further as DFT relaxed it, and the layer is of what it became. In a crowded layer that might not happen."]}}, "SiO₂": {"no_layer": "No layer was built, since by r²SCAN+rVV10 the whole molecule leaves within a second even at 100 °C, and no reaction that was found would leave a lasting product within an hour at 1 kPa and up to 400 °C."}}, "precursor_on_a_full_layer": {"W(110)": {"cell": "1.48 nm², with 112 atoms in the slab and its layer, 2×2 k-points and a cutoff of 510 eV", "whole_molecule": {"held_by": "no bond or hydrogen bond, going by distances", "shortest_distances_Å": {"its Hf to an inhibitor's C": 3.34}, "height_of_its_Hf_above_the_undisturbed_layer's_highest_heavy_atom_Å": 2.7, "bader_charge_of_the_bound_molecule_e": -0.05, "binding_energy_eV": {"r²SCAN+rVV10": -0.56, "rev-vdW-DF2": -0.46, "optB88-vdW": -0.61, "spread": "0.15 eV (27%)"}, "vibrations": "estimated", "desorption": {"log10_prefactor_per_second_at_250_C": 16.5, "log10_rate_constant_per_second": {"r²SCAN+rVV10": [11.1, 12.1, 12.8], "rev-vdW-DF2": [12.4, "at once", "at once"], "optB88-vdW": [10.6, 11.7, 12.5], "spread": [1.8, null, null]}}}, "other_reactions": [{"equation": "HfCl₄ → HfCl₃* + Cl*", "doubts": ["Some of these results are doubtful; see the notes after them."], "notes_on_the_results": {"doubts": ["It rises to its products, with no saddle.", "At 250 °C its product mostly falls back.", "The search moved inhibitors by up to 2.4 Å across the face, and the energies include that. No barrier to those moves was calculated, so the layer may block more than this shows."]}}]}}, "precursor_on_a_layer_with_one_molecule_missing": {"W(110)": {"cell": "1.48 nm², with 105 atoms in the slab and its layer, 2×2 k-points and a cutoff of 510 eV", "doubts": ["Some of these results are doubtful; see the notes after them."], "whole_molecule": {"held_by": "bonding of its Hf to the face's W and bonding of its Cl to the face's W", "shortest_distances_Å": {"its Cl to the face's W": 2.56, "its Hf to the face's W": 2.8}, "height_of_its_Hf_above_the_undisturbed_layer's_highest_heavy_atom_Å": 0.2, "bader_charge_of_the_bound_molecule_e": -0.65, "binding_energy_eV": {"r²SCAN+rVV10": -2.01, "rev-vdW-DF2": -1.67, "optB88-vdW": -1.61, "spread": "0.40 eV (20%)"}, "vibrations": "estimated", "desorption": {"log10_prefactor_per_second_at_250_C": 18.3, "log10_rate_constant_per_second": {"r²SCAN+rVV10": [-4.9, -0.4, 2.6], "rev-vdW-DF2": [-0.9, 2.8, 5.3], "optB88-vdW": [-0.1, 3.4, 5.8], "spread": [4.8, 3.8, 3.2]}}}, "fastest_reaction_by_r²SCAN+rVV10_at_250_C": {"equation": "[I]* + HfCl₄ → Cl* + [I]HfCl₃*, where the inhibitor's group is in square brackets", "doubts": ["Some of these results are doubtful; see the notes after them."], "sort": "an attack at the I that anchors the inhibitor, with a ligand going to the face's W", "lengths_at_its_top_Å": {"Hf–Cl, parting": 2.69, "Hf–I, forming": 3.38}, "reaction_energy_eV": {"r²SCAN+rVV10": -2.31, "rev-vdW-DF2": -1.98, "optB88-vdW": -1.93, "spread": "0.38 eV (16%)"}, "vibrations": "estimated", "log10_prefactor_per_second_at_250_C": 13.1, "notes_on_the_results": {"doubts": ["By r²SCAN+rVV10 at 250 °C its product mostly falls back, so its rate rests on the assumed further step, and would be higher if that is quicker.", "The surface without what leaves was built afresh from the undisturbed layer, which gave a lower form than the search's own. No path to that form was searched.", "The search met a form of the layer that lies 0.28 eV below the one that it was given, and its energies count from that."]}}, "other_reactions": [{"equation": "HfCl₄ → its products* (Hf–Cl parted)", "doubts": ["Some of these results are doubtful; see the notes after them."], "r²SCAN+rVV10": {"reaction_energy_eV": -1.85}, "notes_on_the_results": {"doubts": ["No barrier was found.", "At 250 °C its product mostly falls back.", "That nothing hinders its way from the gas is the learned potential's finding alone.", "The search met a form of the layer that lies 0.28 eV below the one that it was given, and its energies count from that."]}}], "notes_on_the_results": {"doubts": ["The search met a form of the layer that lies 0.28 eV below the one that it was given, and its energies count from that.", "The search moved inhibitors by up to 1.7 Å across the face, and the energies include that. No barrier to those moves was calculated, so the layer may block more than this shows."]}}}, "comparison": {"about": "These are calculated steps on ideal slabs, and no forecast of whether or where a film grows, even where the methods agree. A rule that we built on such steps called 22 of 50 published cases of selective deposition rightly (44%), where always saying “no selectivity” gets 25. What follows comes from the same states as the rates above. The precursor's uptake is how often an empty site gains it for at least a second. Where the bound molecule stays that long, every collision is assumed to count, less any that a calculated saddle before that state turns back. Otherwise it's the collisions times the chance of its likeliest reaction that leaves its central atom there. It has a range where a product can fall back or carry that atom off, or where the whole molecule, if it ignored its neighbours, would fill most sites but leaves within a second, as the further step that uses that state up takes a second or no time. Where r²SCAN+rVV10 has a by-product leave within that second, its calculated exit is the further step, and gives no range. By our own criterion the inhibitor stays where a lone molecule takes the layer's form within 100 s at 100 Pa, and then can't return to the gas within a second. A form that loses an H to a metal, or an acidic one to a bare metallic nitride's N or a metal's adsorbed O (whose hop to the metal is assumed), stays instead unless it's over 0.2 eV uphill in free energy, with that H adsorbed or gone as H₂ at 0.1 Pa, and always where we lack the H's energy. The layer is then taken to be complete, unless heat removes one of its molecules, or takes one over the top of a scission on a metal (other than a β hydrogen's), within a second, which may only thin it, and the precursor then has no rate. Nor has it where a form that wouldn't last crosses such a top, or loses one of two fragments other than H, sooner than it returns to the gas. Otherwise, where no form stays the surface is taken to be clean, though a few molecules may still break there, and where only another form does, whose layer wasn't calculated, the precursor has no rate. A layer is full by our own cut-off on what a further molecule gains, and a missing molecule's site is as it was before the inhibitor came. Further bonds, cross-links and reactions of a molecule's leftover ligands are left out, and only a few sorts of loss were searched. A form that has given off a by-product is assumed not to return, though on a hydroxylated oxide it might, by taking a neighbouring OH's proton.", "the_inhibitor's_fate": {"W(110)": {"note": "These leave out its decomposition, which has no calculated rate.", "r²SCAN+rVV10": ["stays as fragments unless it decomposes", "stays as fragments unless it decomposes", "stays as fragments unless it decomposes"], "rev-vdW-DF2": ["stays as fragments unless it decomposes", "stays as fragments unless it decomposes", "stays as fragments unless it decomposes"], "optB88-vdW": ["stays as fragments unless it decomposes", "stays as fragments unless it decomposes", "stays as fragments unless it decomposes"]}, "SiO₂": {"r²SCAN+rVV10": ["reacts too slowly to stay", "reacts too slowly to stay", "reacts too slowly to stay"], "rev-vdW-DF2": ["reacts too slowly to stay", "reacts too slowly to stay", "reacts too slowly to stay"], "optB88-vdW": ["reacts too slowly to stay", "reacts too slowly to stay", "reacts too slowly to stay"], "HSE06-D3(BJ)": ["reacts too slowly to stay", "reacts too slowly to stay", "reacts too slowly to stay"]}}, "log10_of_the_precursor's_uptake_on_W(110)_over_that_on_SiO₂": {"without the inhibitor": {"r²SCAN+rVV10": [0.0, 0.0, 0.0], "rev-vdW-DF2": [0.1, 0.4, 1.0], "optB88-vdW": [0.0, 0.0, 0.1], "spread": [0.1, 0.4, 1.0]}}, "at_250_C": {"the inhibitor": "By r²SCAN+rVV10, on W(110) the inhibitor stays as fragments unless it decomposes, and on SiO₂ it reacts too slowly to stay. On W(110) the layer is of what a lone molecule went on to become (EtI → C₂H₄* + I* + ½ H₂) after scission of its C–I bond, which might not happen in a crowd. On W(110) no rate is given for the layer's loss by heat or H₂O.", "without the inhibitor": "By r²SCAN+rVV10, on W(110) the precursor binds by 3.1 eV and stays, and is assumed to be taken up at every collision, which is an upper limit, as any barrier on its way in is left out. On SiO₂ the precursor is taken up by reacting (O–H* + HfCl₄ → O–HfCl₃* + HCl), at about 10^4 s⁻¹. Its calculated uptake is within tenfold on the two by all 3 methods. It's over 1 s⁻¹ on both by all 3 methods."}}}